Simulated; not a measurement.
{"series": "a molecule that takes the H off one passivated site (at H100, a dangling bond on Ge, backed by two O and one Ge) in a stack of GeO₂ on Ge(001) (model 2), by the molecule", "what_changes": "the molecule", "about": "These values are gathered from the members' own records, and the series may have further members that aren't given here. A pair of members is compared in the methods that have both. The methods disagree on it if two put it in opposite orders, each by more than any stated margin, and it's otherwise too close to tell if one is within that margin. Signs are counted likewise. A percentage is null where the mean size is within the margin. Agreement between methods doesn't show that they're right.", "quantities": [{"quantity": "the barrier from the start, in eV", "methods_and_checks": [{"for": ["HF"], "about": "Plane-wave PAW DFT, with waves that fade out about a cutoff of 510 eV and end at 561, the one k-point (¼, ¼, ¼) and 0.01 eV of Gaussian smearing. A learned potential proposed each route, and r²SCAN and HSE06 each relaxed its ends and its elastic band, unless a member's note says otherwise. The other hybrids are single points on HSE06's path, and the other functionals on r²SCAN's. Each member has its own lowest route, so the partner atoms can differ, as well as what the series changes. A route has a start and an end. Each is this route's own local minimum, with the reactants or the products side by side, and their lowest form can lie well under it. A site alone was relaxed once from the clean stack's structure, with no search for lower forms. Against 10 measured activation energies of H₂'s reaction with dangling bonds and of the H's loss, with zero-point terms, HSE06 was 0.35 eV off on average (16% of their size). That missed our marks, but beat predicting no change between like cases. The others' mean misses were: HISS 0.36 eV (17%), r²SCAN 0.39 eV (18%). At the Si and Ge of a channel, its barriers counted from H₂ in the gas were on average 0.33 eV too low (21%), and its energies to free an H atom 0.48 eV too high (18%). Some of the measured barriers count from H₂ dissolved in the oxide, which could move that first error by 0.1 eV (6%) either way. Those are all in Si, SiGe, SiC or SiO₂, and no other material's, passivant's or step's energy was checked."}, {"for": ["H₂", "H₂O"], "about": "Plane-wave PAW DFT, with waves that fade out about a cutoff of 510 eV and end at 561, the one k-point (¼, ¼, ¼) and 0.01 eV of Gaussian smearing. A learned potential proposed each route, and r²SCAN and HSE06 each relaxed its ends and its elastic band, unless a member's note says otherwise. The other hybrids are single points on HSE06's path, and the other functionals on r²SCAN's. Each member has its own lowest route, so the partner atoms can differ, as well as what the series changes. A route has a start and an end. Each is this route's own local minimum, with the reactants or the products side by side, and their lowest form can lie well under it. Against 10 measured activation energies of H₂'s reaction with dangling bonds and of the H's loss, with zero-point terms, HSE06 was 0.35 eV off on average (16% of their size). That missed our marks, but beat predicting no change between like cases. The others' mean misses were: HISS 0.36 eV (17%), r²SCAN 0.39 eV (18%). At the Si and Ge of a channel, its barriers counted from H₂ in the gas were on average 0.33 eV too low (21%), and its energies to free an H atom 0.48 eV too high (18%). Some of the measured barriers count from H₂ dissolved in the oxide, which could move that first error by 0.1 eV (6%) either way. Those are all in Si, SiGe, SiC or SiO₂, and no other material's, passivant's or step's energy was checked."}], "members": [{"member": "HF", "HSE06": 1.7, "HISS": 1.82, "r²SCAN": 1.57, "r²SCAN+rVV10": 1.57, "RPBE": 1.62}, {"member": "H₂", "HSE06": 2.77, "HISS": 2.97, "r²SCAN": 2.72, "r²SCAN+rVV10": 2.72, "RPBE": 2.7}, {"member": "H₂O", "note": "In HSE06 and r²SCAN the program warned that an end may lie above its minimum, which would make the barrier from it too low. In HSE06 the path passes a well of at least 0.22 eV, so it is more than one step, and only one of its tops was climbed. In HSE06 the path dips at least 0.22 eV under its end on that side of the top, so the barrier from that dip is higher.", "HSE06": 1.37, "HISS": 1.55}]}, {"quantity": "the reverse barrier, in eV", "methods_and_checks": [{"for": ["HF"], "about": "Plane-wave PAW DFT, with waves that fade out about a cutoff of 510 eV and end at 561, the one k-point (¼, ¼, ¼) and 0.01 eV of Gaussian smearing. A learned potential proposed each route, and r²SCAN and HSE06 each relaxed its ends and its elastic band, unless a member's note says otherwise. The other hybrids are single points on HSE06's path, and the other functionals on r²SCAN's. Each member has its own lowest route, so the partner atoms can differ, as well as what the series changes. A route has a start and an end. Each is this route's own local minimum, with the reactants or the products side by side, and their lowest form can lie well under it. A site alone was relaxed once from the clean stack's structure, with no search for lower forms. Against 10 measured activation energies of H₂'s reaction with dangling bonds and of the H's loss, with zero-point terms, HSE06 was 0.35 eV off on average (16% of their size). That missed our marks, but beat predicting no change between like cases. The others' mean misses were: HISS 0.36 eV (17%), r²SCAN 0.39 eV (18%). At the Si and Ge of a channel, its barriers counted from H₂ in the gas were on average 0.33 eV too low (21%), and its energies to free an H atom 0.48 eV too high (18%). Some of the measured barriers count from H₂ dissolved in the oxide, which could move that first error by 0.1 eV (6%) either way. Those are all in Si, SiGe, SiC or SiO₂, and no other material's, passivant's or step's energy was checked."}, {"for": ["H₂", "H₂O"], "about": "Plane-wave PAW DFT, with waves that fade out about a cutoff of 510 eV and end at 561, the one k-point (¼, ¼, ¼) and 0.01 eV of Gaussian smearing. A learned potential proposed each route, and r²SCAN and HSE06 each relaxed its ends and its elastic band, unless a member's note says otherwise. The other hybrids are single points on HSE06's path, and the other functionals on r²SCAN's. Each member has its own lowest route, so the partner atoms can differ, as well as what the series changes. A route has a start and an end. Each is this route's own local minimum, with the reactants or the products side by side, and their lowest form can lie well under it. Against 10 measured activation energies of H₂'s reaction with dangling bonds and of the H's loss, with zero-point terms, HSE06 was 0.35 eV off on average (16% of their size). That missed our marks, but beat predicting no change between like cases. The others' mean misses were: HISS 0.36 eV (17%), r²SCAN 0.39 eV (18%). At the Si and Ge of a channel, its barriers counted from H₂ in the gas were on average 0.33 eV too low (21%), and its energies to free an H atom 0.48 eV too high (18%). Some of the measured barriers count from H₂ dissolved in the oxide, which could move that first error by 0.1 eV (6%) either way. Those are all in Si, SiGe, SiC or SiO₂, and no other material's, passivant's or step's energy was checked."}], "members": [{"member": "HF", "HSE06": 1.29, "HISS": 1.41}, {"member": "H₂", "HSE06": 2.3, "HISS": 2.53, "r²SCAN": 2.25, "r²SCAN+rVV10": 2.25, "RPBE": 2.12}, {"member": "H₂O", "note": "In HSE06 and r²SCAN the program warned that an end may lie above its minimum, which would make the barrier from it too low. In HSE06 the path passes a well of at least 0.22 eV, so it is more than one step, and only one of its tops was climbed. In HSE06 the path dips at least 0.22 eV under its end on that side of the top, so the barrier from that dip is higher.", "HSE06": 0.97, "HISS": 1.12}]}, {"quantity": "the reaction energy, in eV", "methods_and_checks": [{"for": ["HF"], "about": "Plane-wave PAW DFT, with waves that fade out about a cutoff of 510 eV and end at 561, the one k-point (¼, ¼, ¼) and 0.01 eV of Gaussian smearing. A learned potential proposed each route, and r²SCAN and HSE06 each relaxed its ends and its elastic band, unless a member's note says otherwise. The other hybrids are single points on HSE06's path, and the other functionals on r²SCAN's. Each member has its own lowest route, so the partner atoms can differ, as well as what the series changes. A route has a start and an end. Each is this route's own local minimum, with the reactants or the products side by side, and their lowest form can lie well under it. A site alone was relaxed once from the clean stack's structure, with no search for lower forms. Against 10 measured activation energies of H₂'s reaction with dangling bonds and of the H's loss, with zero-point terms, HSE06 was 0.35 eV off on average (16% of their size). That missed our marks, but beat predicting no change between like cases. The others' mean misses were: HISS 0.36 eV (17%), r²SCAN 0.39 eV (18%). At the Si and Ge of a channel, its barriers counted from H₂ in the gas were on average 0.33 eV too low (21%), and its energies to free an H atom 0.48 eV too high (18%). Some of the measured barriers count from H₂ dissolved in the oxide, which could move that first error by 0.1 eV (6%) either way. Those are all in Si, SiGe, SiC or SiO₂, and no other material's, passivant's or step's energy was checked."}, {"for": ["H₂", "H₂O"], "about": "Plane-wave PAW DFT, with waves that fade out about a cutoff of 510 eV and end at 561, the one k-point (¼, ¼, ¼) and 0.01 eV of Gaussian smearing. A learned potential proposed each route, and r²SCAN and HSE06 each relaxed its ends and its elastic band, unless a member's note says otherwise. The other hybrids are single points on HSE06's path, and the other functionals on r²SCAN's. Each member has its own lowest route, so the partner atoms can differ, as well as what the series changes. A route has a start and an end. Each is this route's own local minimum, with the reactants or the products side by side, and their lowest form can lie well under it. Against 10 measured activation energies of H₂'s reaction with dangling bonds and of the H's loss, with zero-point terms, HSE06 was 0.35 eV off on average (16% of their size). That missed our marks, but beat predicting no change between like cases. The others' mean misses were: HISS 0.36 eV (17%), r²SCAN 0.39 eV (18%). At the Si and Ge of a channel, its barriers counted from H₂ in the gas were on average 0.33 eV too low (21%), and its energies to free an H atom 0.48 eV too high (18%). Some of the measured barriers count from H₂ dissolved in the oxide, which could move that first error by 0.1 eV (6%) either way. Those are all in Si, SiGe, SiC or SiO₂, and no other material's, passivant's or step's energy was checked."}], "members": [{"member": "HF", "HSE06": 0.41, "HISS": 0.41, "r²SCAN": 0.32, "r²SCAN+rVV10": 0.32, "RPBE": 0.42}, {"member": "H₂", "HSE06": 0.47, "HISS": 0.44, "r²SCAN": 0.47, "r²SCAN+rVV10": 0.47, "RPBE": 0.58}, {"member": "H₂O", "note": "In HSE06 and r²SCAN the program warned that an end may lie above its minimum, which would make the barrier from it too low. In HSE06 the path passes a well of at least 0.22 eV, so it is more than one step, and only one of its tops was climbed. In HSE06 the path dips at least 0.22 eV under its end on that side of the top, so the barrier from that dip is higher.", "HSE06": 0.4, "HISS": 0.42, "r²SCAN": 0.33, "r²SCAN+rVV10": 0.32, "RPBE": 0.39}], "agreement": {"margin": 0.05, "all methods": {"on_each_member's_sign": {"agree": 3, "disagree": 0}, "on_each_pair's_order": {"agree": 0, "disagree": 0, "too_close_to_tell": 3}}, "HISS against HSE06": {"on_each_member's_sign": {"agree": 3, "disagree": 0}, "on_each_pair's_order": {"agree": 0, "disagree": 0, "too_close_to_tell": 3}, "mean_difference": -0.00333, "mean_absolute_difference_as_percent_of_the_mean_size": 3.9, "mean_absolute_difference_in_changes_between_members_as_percent_of_their_mean_size": null}, "r²SCAN against HSE06": {"on_each_member's_sign": {"agree": 3, "disagree": 0}, "on_each_pair's_order": {"agree": 2, "disagree": 0, "too_close_to_tell": 1}, "mean_difference": -0.0533, "mean_absolute_difference_as_percent_of_the_mean_size": 12.5, "mean_absolute_difference_in_changes_between_members_as_percent_of_their_mean_size": null}, "r²SCAN+rVV10 against HSE06": {"on_each_member's_sign": {"agree": 3, "disagree": 0}, "on_each_pair's_order": {"agree": 2, "disagree": 0, "too_close_to_tell": 1}, "mean_difference": -0.0567, "mean_absolute_difference_as_percent_of_the_mean_size": 13.3, "mean_absolute_difference_in_changes_between_members_as_percent_of_their_mean_size": null}, "RPBE against HSE06": {"on_each_member's_sign": {"agree": 3, "disagree": 0}, "on_each_pair's_order": {"agree": 2, "disagree": 0, "too_close_to_tell": 1}, "mean_difference": 0.0367, "mean_absolute_difference_as_percent_of_the_mean_size": 10.2, "mean_absolute_difference_in_changes_between_members_as_percent_of_their_mean_size": null}}}, {"quantity": "the top's height over the separated reactants, with the site neutral, any molecule in the gas and any carrier at the band edge of Ge, in eV", "methods_and_checks": [{"for": ["HF"], "about": "Plane-wave PAW DFT, with waves that fade out about a cutoff of 510 eV and end at 561, the one k-point (¼, ¼, ¼) and 0.01 eV of Gaussian smearing. A learned potential proposed each route, and r²SCAN and HSE06 each relaxed its ends and its elastic band, unless a member's note says otherwise. The other hybrids are single points on HSE06's path, and the other functionals on r²SCAN's. Each member has its own lowest route, so the partner atoms can differ, as well as what the series changes. A route has a start and an end. Each is this route's own local minimum, with the reactants or the products side by side, and their lowest form can lie well under it. A site alone was relaxed once from the clean stack's structure, with no search for lower forms. Against 10 measured activation energies of H₂'s reaction with dangling bonds and of the H's loss, with zero-point terms, HSE06 was 0.35 eV off on average (16% of their size). That missed our marks, but beat predicting no change between like cases. The others' mean misses were: HISS 0.36 eV (17%), r²SCAN 0.39 eV (18%). At the Si and Ge of a channel, its barriers counted from H₂ in the gas were on average 0.33 eV too low (21%), and its energies to free an H atom 0.48 eV too high (18%). Some of the measured barriers count from H₂ dissolved in the oxide, which could move that first error by 0.1 eV (6%) either way. Those are all in Si, SiGe, SiC or SiO₂, and no other material's, passivant's or step's energy was checked."}, {"for": ["H₂", "H₂O"], "about": "Plane-wave PAW DFT, with waves that fade out about a cutoff of 510 eV and end at 561, the one k-point (¼, ¼, ¼) and 0.01 eV of Gaussian smearing. A learned potential proposed each route, and r²SCAN and HSE06 each relaxed its ends and its elastic band, unless a member's note says otherwise. The other hybrids are single points on HSE06's path, and the other functionals on r²SCAN's. Each member has its own lowest route, so the partner atoms can differ, as well as what the series changes. A route has a start and an end. Each is this route's own local minimum, with the reactants or the products side by side, and their lowest form can lie well under it. Against 10 measured activation energies of H₂'s reaction with dangling bonds and of the H's loss, with zero-point terms, HSE06 was 0.35 eV off on average (16% of their size). That missed our marks, but beat predicting no change between like cases. The others' mean misses were: HISS 0.36 eV (17%), r²SCAN 0.39 eV (18%). At the Si and Ge of a channel, its barriers counted from H₂ in the gas were on average 0.33 eV too low (21%), and its energies to free an H atom 0.48 eV too high (18%). Some of the measured barriers count from H₂ dissolved in the oxide, which could move that first error by 0.1 eV (6%) either way. Those are all in Si, SiGe, SiC or SiO₂, and no other material's, passivant's or step's energy was checked."}], "members": [{"member": "HF", "HSE06": 1.63, "HISS": 1.69, "r²SCAN+rVV10": 1.1, "RPBE": 1.88}, {"member": "H₂", "HSE06": 2.92, "HISS": 3.08, "r²SCAN": 2.78, "r²SCAN+rVV10": 2.67, "RPBE": 3.08}, {"member": "H₂O", "note": "In HSE06 and r²SCAN the program warned that an end may lie above its minimum, which would make the barrier from it too low. In HSE06 the path passes a well of at least 0.22 eV, so it is more than one step, and only one of its tops was climbed. In HSE06 the path dips at least 0.22 eV under its end on that side of the top, so the barrier from that dip is higher.", "HSE06": 1.46, "HISS": 1.55}]}]}